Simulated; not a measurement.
{"formula": "GdAt2Cl", "space_group": "C2/m", "property": "Mössbauer parameters", "of": {"nucleus": "155Gd"}, "method": {"name": "r²SCAN+rVV10", "program": "dft", "known_error": "In our tests its isomer shifts missed 17 measured ones by 0.02 mm/s on average, of a range of 0.7."}, "notes": ["The parameters are for atoms at rest. Velocities are for the γ ray of 86.5 keV. The coupling is eQVzz, for the ground level's tabulated quadrupole moment Q of +1270 mb (Stone, IAEA, INDC(NDS)-0833, 2021).", "The isomer shift is against a source in SmPd₃, from the density at the nucleus by a straight line that is fitted to the measured shifts of 17 sites. Thirteen of those sites are in closely related silicides, and none is in an oxide. In our tests on three metals, Vzz was 0.4 to 1.6 times the measured one.", "Spin–orbit coupling is left out, which can move the gradients at and beside Gd and At. In our tests it moved some heavy elements' by next to nothing, and Bi's in Bi₂Se₃ by over half.", "The gradients are those of the magnetic state, whose order, uneven filling of the orbitals or slight distortion can give a site a gradient or an asymmetry that the structure's symmetry forbids.", "Where the asymmetry is near 1, the signs and Vzz's axis say little.", "The remaining notes are on the crystal's structure and ground state.", "Nearly all the compounds of At from which the hull is built are copies of like elements' compounds, so a missing competing phase is likelier than usual.", "Spin–orbit coupling, left out unless a result names it, is strong in At. In our r²SCAN tests it raised four astatides' formation energies by 0.2 eV per At atom, lowered KAtF₄'s by as much, and narrowed the astatides' gaps by up to 0.9 eV.", "The gap in r²SCAN+rVV10 is typically 20 to 30% too narrow, by our tests.", "With spin–orbit coupling a gap in r²SCAN+rVV10 is usually too narrow, so it needn't be nearer the real one than the gap without.", "r²SCAN+rVV10 can choose the wrong magnetic order, or give one to a crystal that really has none."], "structure": {"cell": {"a": 7.669, "b": 12.645, "c": 7.481, "beta": 108.51}, "sites": [["Gd", "4g", 0, 0.1597, 0], ["At", "8j", 0.2509, 0.1664, 0.7406], ["Cl", "4i", 0.1895, 0, 0.209]], "relaxed_in": "r²SCAN+rVV10", "starting_structure": "a guess, made by putting other elements into another crystal's structure, with its cell estimated from like compounds, by learned potentials and a fit to DFT's volumes"}, "values": {"sites": {"Gd": {"isomer_shift_mm_per_s": 0.53, "quadrupole_coupling_mm_per_s": -1.85, "Vzz_1e21_V_per_m2": -4.21, "asymmetry": 0.88, "Vzz_axis": "along b"}}}, "ground_state": {"method": "r²SCAN+rVV10", "program": "dft", "energy_above_hull_meV_per_atom": 45, "magnetic_order": "antiferromagnetic"}, "notes_on_the_results": {"notes": ["No hyperfine field is given, since in our tests at Eu and Gd its contact part was 3 to 8 times the whole measured field."]}, "run_times": {"this_property": ["r²SCAN+rVV10 single point with electric field gradients (8 atoms, 5×5×5 k-mesh, spin-polarised): 97 s on 16 vCPUs (Intel Xeon)."]}}